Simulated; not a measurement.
{"formula": "Zr2FeRu5B2", "space_group": "P4/mbm", "property": "magnetic moments under pressure", "method": {"name": "r²SCAN, from cells of slightly less and more volume with the shape and atoms relaxed, at 0 K", "program": "dft", "known_error": "In our tests of r²SCAN on three strongly magnetic metals, the net moment's fall with pressure was within 12% of the measured one in two of them, but three times too small in YFe₂, and in 29 crystals whose d ln m/d ln V was 1 or more, another meta-GGA found no magnetic order in half, and typically differed by a factor of two in the rest."}, "notes": ["The remaining notes are on the crystal's structure and ground state.", "r²SCAN can give a metal moments that are too large, or that the real one lacks, and can choose the wrong order."], "values": {"log_moment_slope_with_log_volume": 0.87, "hydrostatic_bulk_modulus_GPa": 246}, "structure": {"cell": {"a": 9.285, "c": 3.065}, "sites": [["Zr", "4g", 0.1756, 0.6756, 0], ["Fe", "2a", 0, 0, 0], ["Ru", "2c", 0, 0.5, 0.5], ["Ru", "8j", 0.0706, 0.214, 0.5], ["B", "4g", 0.3757, 0.8757, 0]], "relaxed_in": "r²SCAN", "starting_structure": "a calculated one from the Materials Project"}, "ground_state": {"method": "r²SCAN", "program": "dft", "energy_above_hull_meV_per_atom": 0, "magnetic_order": "antiferromagnetic"}, "notes_on_the_results": {"notes": ["With 2% less and more volume (steps of 0.02 in ln V), and the shape and atoms relaxed, in the same magnetic order, the pressure changes by +5.15 and −4.70 GPa, which is a bulk modulus of 246 GPa. Each 1% of volume changes a by 0.33% and c by 0.34%.", "The integral of the spin density's size, which is 0.43 μB per atom, changes by −1.74% when squeezed and by +1.73% when stretched, so d ln m/d ln V is 0.87."]}, "run_times": {"this_property": ["r²SCAN relaxation in a fixed cell, 5 runs (20 atoms, 324 k-points, spin-polarised): from 26 s (3 steps) to 75 s (2 steps) on 16 vCPUs, summing to 4.3 min."]}}